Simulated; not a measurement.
{"formula": "Ti4PdAl", "space_group": "P4/mmm", "property": "orbital make-up of the electronic states", "method": {"name": "r²SCAN, with Löwdin's projections of the states", "program": "our DFT code", "known_error": "In our tests on 61 crystals, our DFT code and VASP agreed within 0.05 eV on a centre and 1 point on a share nine times in ten, but another choice of orbitals often changes a share by 10 to 60% of itself, and typically moves a centre by 0.1 eV, or by 0.3 for an early metal's d and 0.7 for a metal's p."}, "notes": ["Our DFT code projects the states on free atoms' orbitals, made orthogonal by Löwdin's method, and our own script averages over energy, so counts and shares are approximate.", "A shell's centre is the mean energy of the middle 80% of its filled states, over all its element's atoms, and its marks are the means around their 10% and 90% points. Its count includes its share of the bonds, so a formally empty shell has one too.", "Energies are from the Fermi level, and states are counted down to −12 eV, or −17 for Ti 3d and Al 3p. A shell may have gaps between its marks, so its centre is a mean and needn't be a level. Weight in a distant band can pull a mark far out, and the centre too.", "Densities of states are of both spins, and are converged to about 5%, except beside narrow peaks and in dips. Those at the Fermi level are averaged over about 0.1 eV, so beside a steep edge they take in its tail.", "The rest of the states lies in shells that aren't named, such as most elements' outer s, or in no orbital, as between the atoms. Most metals' empty p shells aren't projected on, so their neighbours' counts and shares take in part of that weight."], "values": {"filled_shells": {"Ti 3d": {"electrons_per_atom": 2.9, "centre_eV": -1.51, "lower_mark_eV": -3.9, "upper_mark_eV": -0.4}, "Pd 4d": {"electrons_per_atom": 9.2, "centre_eV": -4.04, "lower_mark_eV": -4.9, "upper_mark_eV": -2.6}, "Al 3p": {"electrons_per_atom": 2.5, "centre_eV": -2.89, "lower_mark_eV": -6.0, "upper_mark_eV": -0.8}}, "states_at_the_fermi_level_per_eV_per_atom": 0.61, "mean_states_per_eV_per_atom_in_ranges_from_the_fermi_level": {"−1.5 to 0 eV": 1.01, "−0.3 to 0 eV": 0.65, "0 to 0.3 eV": 0.59, "0 to 1.5 eV": 1.39}, "shares_at_the_fermi_level_percent": {"Ti 3d": 73, "Al 3p": 6, "Pd 4d": 6, "the rest": 16}, "states_at_the_fermi_level_per_eV_per_atom_of_its_element": {"Ti 3d": 0.67, "Pd 4d": 0.2, "Al 3p": 0.23}}, "structure": {"cell": {"a": 3.115, "c": 10.03}, "sites": [["Ti", "2g", 0, 0, 0.3325], ["Ti", "2h", 0.5, 0.5, 0.1633], ["Pd", "1a", 0, 0, 0], ["Al", "1d", 0.5, 0.5, 0.5]], "relaxed_in": "r²SCAN", "starting_structure": "a calculated one from the Alexandria database"}, "ground_state": {"method": "r²SCAN", "program": "our DFT code", "energy_above_hull_meV_per_atom": 28, "magnetic_order": "none"}, "notes_on_the_results": {"notes": ["Within 1.5 eV of the Fermi level the density of states, per eV and atom and averaged over about 0.1 eV, is highest (2.62) at +0.75 eV. It stays above half of that from +0.53 to +1.18 eV. Within 1.5 eV of the Fermi level it is lowest (0.54) at −0.45 eV."]}, "run_times": {"this_property": ["Our DFT code, r²SCAN single point with density of states (6 atoms, 484 k-points, 3,087-point k-mesh for the density of states): 30 s on 4 vCPUs (AMD EPYC)."]}}